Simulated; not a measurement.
{"formula": "Ga7BN8", "space_group": "Cm", "property": "spin–orbit splittings at the band edges", "method": {"name": "r²SCAN with spin–orbit coupling", "program": "dft", "known_error": "In our tests on 11 semiconductors with no atom heavier than tellurium, r²SCAN's split-off energies were typically 5% under the measured ones (in Carrier and Wei, arXiv:cond-mat/0403409), while its gaps are usually too narrow, and its spin splittings have had only one test against measurement (Sakano et al., arXiv:1205.3005)."}, "notes": ["The bands, and so the gap, were made self-consistent with spin–orbit coupling, with no atom moved.", "The remaining notes are on the crystal's structure and ground state.", "The gap in r²SCAN is typically 20 to 30% too narrow, by our tests."], "structure": {"cell": {"a": 10.127, "b": 6.215, "c": 7.377, "beta": 133.1}, "sites": [["Ga", "2a", 0, 0, 0], ["Ga", "2a", 0.0972, 0, 0.6761], ["Ga", "2a", 0.5184, 0, 0.0025], ["Ga", "4b", 0.2661, 0.2506, 0.5136], ["Ga", "4b", 0.3446, 0.2446, 0.1737], ["B", "2a", 0.5934, 0, 0.6744], ["N", "2a", 0.3287, 0, 0.0038], ["N", "2a", 0.4301, 0, 0.6711], ["N", "2a", 0.792, 0, 0.9683], ["N", "2a", 0.9101, 0, 0.6752], ["N", "4b", 0.0777, 0.2775, 0.5267], ["N", "4b", 0.1548, 0.2452, 0.1754]], "relaxed_in": "r²SCAN", "starting_structure": "an ordered model of a disordered alloy, made by putting other elements into a structure from the Materials Project or the Crystallography Open Database and relaxing it with the learned potential PET-OMat"}, "values": {"r²SCAN_gap_without_the_coupling_eV": 2.54, "r²SCAN_gap_with_the_coupling_eV": 2.54, "valence_top_at": "Γ", "conduction_bottom_at": "Γ", "valence_spin_splitting_meV": 0, "valence_spin_splitting_coefficient_α_eV_Å": "under 0.05", "conduction_spin_splitting_meV": 0, "conduction_spin_splitting_coefficient_α_eV_Å": "under 0.05"}, "ground_state": {"method": "r²SCAN", "program": "dft", "energy_above_hull_meV_per_atom": 136, "magnetic_order": "none"}, "notes_on_the_results": {"notes": ["Without the coupling, the valence edge at Γ has three levels within 101 meV. With it, the second pair of levels there lies 9.9 meV lower than the first, and the third 104 meV lower. The closest fit to one threefold level has a split-off energy of 11 meV. That doesn't count as a value, since unrelated levels can fit so small an energy by chance.", "Without the coupling, the conduction edge isn't a threefold level that lies clear of the other bands, so it gets no split-off energy.", "Spins at the valence edge: the band's two branches lie within 1 meV of each other. Near Γ they have no splitting that is linear in k, or one with a coefficient under 0.05 eV Å.", "Spins at the conduction edge: the band's two branches lie within 1 meV of each other. Near Γ they have no splitting that is linear in k, or one with a coefficient under 0.05 eV Å."]}, "run_times": {"this_property": ["r²SCAN+SOC single point with band energies (16 atoms, 63 k-points, with a search for the band edges over many further k-points): 24 s on 16 vCPUs (AMD EPYC)."]}}